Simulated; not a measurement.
{"formula": "TiO", "space_group": "P-62m", "property": "orbital make-up of the electronic states", "method": {"name": "r²SCAN+U (U = 1.4 eV on Ti), with Löwdin's projections of the states", "program": "our DFT code", "known_error": "In our tests on eleven compounds of Cr to Ni, VASP's U, which acts on other orbitals than our DFT code's, gave the d states 1 to 9 points more of the valence edge, in one made the lowest empty state another band's, and moved the d states' centre up by up to 0.4 eV and the anion's p down by up to 0.6 in the five where those were compared, while another choice of orbitals often changes a share by 10 to 60% of itself."}, "notes": ["Our DFT code projects the states on free atoms' orbitals, made orthogonal by Löwdin's method, and our own script averages over energy, so counts and shares are approximate.", "A shell's centre is the mean energy of the middle 80% of its filled states, over all its element's atoms, and its marks are the means around their 10% and 90% points. Its count includes its share of the bonds, so a formally empty shell has one too.", "What a shell has below the lowest energy that is counted, as in the 2s bands of N, O and F, is left out, so its count can be short.", "Energies are from the Fermi level, and states are counted down to −12 eV. A shell may have gaps between its marks, so its centre is a mean and needn't be a level. Weight in a distant band can pull a mark far out, and the centre too.", "The U lowers the filled states of the shell that it acts on and raises the empty ones, so these figures depend on its size.", "Densities of states are of both spins, and are converged to about 5%, except beside narrow peaks and in dips. Those at the Fermi level are averaged over about 0.1 eV, so beside a steep edge they take in its tail.", "The rest of the states lies in shells that aren't named, such as most elements' outer s, or in no orbital, as between the atoms. Most metals' empty p shells aren't projected on, so their neighbours' counts and shares take in part of that weight.", "The remaining notes are on the crystal's structure and ground state.", "r²SCAN+U can choose the wrong magnetic order, or give one to a crystal that really has none.", "A U can give moments to a compound with one d electron that really has none, as it does the metal SrVO₃, and VO₂, whose ions really pair."], "caution": "The crystal's structure or ground state is in some doubt; see the notes after the results.", "values": {"filled_shells": {"Ti 3d": {"electrons_per_atom": 2.6, "centre_eV": -3.12, "lower_mark_eV": -8.0, "upper_mark_eV": -0.7}, "O 2p": {"electrons_per_atom": 4.9, "centre_eV": -7.02, "lower_mark_eV": -8.5, "upper_mark_eV": -5.6}}, "states_at_the_fermi_level_per_eV_per_atom": 0.1, "mean_states_per_eV_per_atom_in_ranges_from_the_fermi_level": {"−1.5 to 0 eV": 0.43, "−0.3 to 0 eV": 0.14, "0 to 0.3 eV": 0.076, "0 to 1.5 eV": 0.58}, "shares_at_the_fermi_level_percent": {"Ti 3d": 83, "O 2p": 12, "the rest": 5}, "states_at_the_fermi_level_per_eV_per_atom_of_its_element": {"Ti 3d": 0.17, "O 2p": 0.024}}, "structure": {"cell": {"a": 5.009, "c": 2.893}, "sites": [["Ti", "1a", 0, 0, 0], ["Ti", "2d", "1/3", "2/3", 0.5], ["O", "3f", 0.3917, 0, 0]], "relaxed_in": "r²SCAN+U (U = 1.4 eV on Ti)", "starting_structure": "a calculated one from the Materials Project"}, "ground_state": {"method": "r²SCAN+U", "program": "our DFT code", "energy_above_hull_meV_per_atom": 13, "magnetic_order": "antiferromagnetic"}, "notes_on_the_results": {"notes": ["Within 1.5 eV of the Fermi level the density of states, per eV and atom and averaged over about 0.1 eV, is highest (1.36) at +1.25 eV. Within 1.5 eV of the Fermi level it is lowest (0.071) at +0.15 eV.", "The remaining notes are on the crystal's structure and ground state.", "The lowest calculated mixture of competing phases rests on the fitted energy of Ti, with which that metal's compounds are usually off by 0.1 eV for each of its atoms, and seldom by over 0.3. Alloys and other metal-rich compounds of Ti are left out in r²SCAN+U, and one of them might lower the mixture.", "The electrons with a U may settle in several states, and this is the lowest that a search found in this cell.", "The crystal comes out as a metal with its U, which suits insulators: a U favours moments, and an order of charges or orbitals that would open a gap can be missed."]}, "run_times": {"this_property": ["Our DFT code, r²SCAN+U single point with density of states (12 atoms, 384 k-points, 2,700-point k-mesh for the density of states, spin-polarised): 26 s on 16 vCPUs (AMD EPYC)."]}}